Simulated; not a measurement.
{"subject": "a clean grain boundary", "material": "W (bcc)", "boundary": "Σ61 (954)[-111] symmetric tilt boundary", "method": "Plane-wave PAW DFT in our DFT code, at 0 K, without vibrations or spin–orbit coupling. The cell is a periodic bicrystal of 118 atoms, with two equivalent boundaries about 17 Å apart. r²SCAN relaxed its atoms (to 0.01 eV/Å, from a shaken start in place of the program's test for saddles) and its third vector, with the other two held at r²SCAN's bulk lattice. The boundary's energy is the bicrystal's excess over the perfect crystal, on the same k-points in the plane. The work of separation is the energy to part one boundary into two faces in the same repeat, so it has no plastic work and no larger reconstruction. The faces are as the cut leaves them, and may keep part of the boundary. r²SCAN relaxed the faces on a coarser mesh, and their energy is on the bicrystal's. The values in PBEsol and RPBE are single points on r²SCAN's structures, scaled evenly to each method's own bulk volume. The bicrystal's mesh has 64 k-points, a Gaussian smearing of 0.15 eV is extrapolated to none, and the smooth cutoff's middle is 450 eV in r²SCAN, 450 eV in PBEsol and 450 eV in RPBE. The search for lower electronic states was on for these energies.", "search": "Potentials only proposed the structures. 2,242 trials, many with annealing, varied the grains' slide and the boundary's number of atoms, in repeats of up to 2 coincidence cells. Most ran on the learned potential NEP89, and the learned potential PET-MAD ranked the best. The first two searches, which were independent, ended on the same energy. r²SCAN relaxed 4 candidates, and this is the lowest that ended soundly, or the simplest within 0.003 J/m² plus 0.7% of it. The cut is the weakest that the potential found among 85 flat and wavy ones, with the two weakest compared in r²SCAN.", "lab_check": "This sort missed its lab check, of clean boundaries in metals. The median of three of our higher-energy boundaries stood for a polycrystal. The energies were measured hot, and ours are at 0 K. Works of separation are unchecked.", "our_tests": "These are of samples from all our crystals. Of 62 boundaries searched again, about three times as long and from other seeds, 4 fell by 3 to 5% in energy and no other by over 1%. In 30, grains 1.7 times as thick changed the energy by 1.3% on average (at most 6.5%), and the excess volume by 0.03 Å (10% of its mean). Relaxing 13 again, with no symmetry and the program's own tolerances and test for saddles, left 12 within 0.5%, while one grain of the other transformed. On six, VASP's r²SCAN was within 3% of our DFT code's in the work of separation, and in the energy within 4%, or 0.003 J/m² for a twin of 0.02.", "geometry": {"relation": "The upper grain is the lower one turned by 180° about the boundary's normal.", "disorientation_deg": 52.7, "lower_grain's_directions": {"x": "[-111]", "y": "[1 -13 14]"}, "r²SCAN_lattice_constants_A": [3.169, 3.169, 3.169], "in_series": ["symmetric tilt about [-111], at 52.7° (the tilt angle, which is 0° on (110))"]}, "boundary_energy_J_m2": {"r²SCAN": 1.927, "PBEsol": 1.826, "RPBE": 1.71}, "work_of_separation_J_m2": {"r²SCAN": 5.7, "PBEsol": 5.89, "RPBE": 4.96}, "agreement": "The methods agree on the sign of the boundary's energy, and span 11% of r²SCAN's value. The methods agree on the sign of the work of separation, and span 16% of r²SCAN's value.", "r²SCAN_plain_faces": {"about": "r²SCAN relaxed the perfect crystal's slab, 14 Å thick or more and in its smallest repeat, at the flat cut on this plane that the potential found weakest. Where the grains' planes differ, it's the mean of their two slabs. The work to those faces is the work of that cleaving less the boundary's energy.", "work_of_cleaving_the_perfect_crystal_J_m2": 7.61, "work_of_separation_to_those_faces_J_m2": 5.68}, "r²SCAN_form": {"about": "A bond joins atoms within 3.83 Å. An atom is disturbed if its nearest shells, of twelve or more atoms, lie, as a root mean square, over a tenth of the shortest bond from their places in either grain. A hole's radius is the distance from its middle to the nearest nucleus. Counts are for one boundary.", "excess_volume_A3_per_A2": 0.17, "repeat_in_coincidence_cells": 1, "repeat's_area_A2": 55.5, "the_boundary's_plane_is": "no mirror or glide plane", "disturbed_atoms_per_nm2": 27.0, "net_bonds_missing_per_nm2": 3.6, "bonds_cut_in_separation_per_nm2": 61.3, "shortest_distances_A": {"bicrystal": {"W–W": 2.53}, "bulk": {"W–W": 2.74}}, "roomiest_hole's_radius_A": {"bicrystal": 2.06, "bulk": 1.77}}, "r²SCAN_sites": {"about": "The 12 most disturbed of the boundary's unlike sites, and then the bulk's.", "columns": ["element", "height_over_the_boundary_A", "in_each_repeat", "bonds", "shortest_bond_A", "mean_bond_A", "voronoi_volume_A3", "bader_charge_e"], "rows": [["W", 0.17, 1, 13, 2.53, 2.91, 15.9, -0.07], ["W", 0.67, 1, 15, 2.67, 3.13, 18.3, 0.03], ["W", 0.34, 1, 14, 2.74, 2.99, 17.2, 0.02], ["W", 0.32, 1, 14, 2.74, 2.96, 16.6, 0.02], ["W", -2.14, 1, 13, 2.53, 2.9, 15.5, -0.1], ["W", 0.3, 1, 14, 2.71, 2.93, 16.1, 0.02], ["W", -1.09, 1, 13, 2.74, 2.99, 17.6, -0.05], ["W", 1.59, 1, 14, 2.63, 2.94, 15.7, 0.0], ["W", -2.67, 1, 15, 2.65, 3.1, 17.9, 0.06], ["W", 1.69, 1, 14, 2.68, 2.96, 16.1, -0.01], ["W", 1.72, 1, 13, 2.69, 2.93, 16.5, -0.02], ["W", 1.87, 1, 13, 2.67, 2.93, 16.6, 0.0], ["W", "bulk", null, 14, 2.74, 2.93, 15.9, 0.0]]}, "r²SCAN_other_forms": [{"repeat_in_coincidence_cells": 1, "boundary_energy_J_m2": 2.029, "excess_volume_A3_per_A2": 0.16}, {"repeat_in_coincidence_cells": 1, "boundary_energy_J_m2": 2.081, "excess_volume_A3_per_A2": 0.19}], "r²SCAN_structure": {"about": "The relaxed bicrystal, in Cartesian Å. One boundary lies at z = 17.10, and the other at about 0.", "cell": [[2.744, 0.0, 0.0], [-0.915, 20.209, 0.0], [0.0, 0.0, 34.201]], "atoms": ["W 1.38 19.75 0.17", "W 1.41 15.25 0.30", "W 1.39 10.82 0.32", "W 1.37 6.30 0.34", "W 1.28 2.00 0.67", "W 0.37 17.57 1.59", "W 0.41 13.10 1.69", "W 0.40 8.64 1.72", "W 0.39 4.21 1.87", "W -0.48 19.94 2.58", "W -0.51 15.39 2.89", "W 2.25 10.93 2.98", "W 2.25 6.49 3.07", "W 2.24 2.08 3.40", "W 1.30 17.73 4.05", "W 1.31 13.24 4.24", "W 1.32 8.79 4.33", "W 1.32 4.36 4.53", "W 0.41 20.08 5.05", "W 0.40 15.56 5.44", "W 0.41 11.09 5.58", "W 0.42 6.65 5.71", "W 0.41 2.21 6.02", "W -0.51 17.89 6.56", "W -0.51 13.41 6.83", "W 2.24 8.96 6.95", "W 2.24 4.51 7.13", "W 2.24 0.01 7.57", "W 1.32 15.72 8.02", "W 1.33 11.27 8.19", "W 1.33 6.82 8.31", "W 1.32 2.35 8.58", "W 0.40 18.03 9.12", "W 0.41 13.58 9.44", "W 0.42 9.14 9.56", "W 0.41 4.68 9.70", "W 0.39 0.15 10.09", "W -0.50 15.88 10.63", "W -0.50 11.45 10.82", "W 2.25 6.99 10.91", "W 2.23 2.50 11.10", "W 1.32 18.16 11.73", "W 1.34 13.75 12.08", "W 1.34 9.30 12.17", "W 1.33 4.84 12.25", "W 1.29 0.30 12.57", "W 0.44 16.04 13.29", "W 0.43 11.59 13.44", "W 0.42 7.13 13.49", "W 0.40 2.67 13.59", "W -0.46 18.31 14.43", "W -0.48 13.88 14.73", "W 2.25 9.39 14.77", "W 2.23 4.95 14.80", "W 2.18 0.49 14.96", "W 1.41 16.18 16.02", "W 1.35 11.66 16.04", "W 1.33 7.18 16.05", "W 1.28 2.76 16.07", "W 0.45 0.46 17.27", "W 0.42 4.96 17.40", "W 0.44 9.39 17.42", "W 0.46 13.90 17.44", "W 0.55 18.21 17.77", "W 1.46 2.64 18.69", "W 1.42 7.11 18.79", "W 1.43 11.57 18.82", "W 1.44 16.00 18.97", "W 2.31 0.27 19.68", "W 2.34 4.82 19.99", "W -0.42 9.28 20.08", "W -0.42 13.72 20.17", "W -0.41 18.13 20.50", "W 0.53 2.48 21.15", "W 0.52 6.97 21.34", "W 0.51 11.42 21.43", "W 0.51 15.85 21.63", "W 1.42 0.12 22.15", "W 1.43 4.65 22.54", "W 1.42 9.12 22.68", "W 1.41 13.56 22.81", "W 1.42 18.00 23.12", "W 2.34 2.32 23.67", "W 2.34 6.80 23.93", "W -0.41 11.25 24.05", "W -0.41 15.70 24.23", "W -0.41 20.20 24.67", "W 0.51 4.49 25.12", "W 0.50 8.94 25.30", "W 0.50 13.38 25.42", "W 0.51 17.86 25.68", "W 1.43 2.18 26.22", "W 1.42 6.63 26.54", "W 1.41 11.07 26.66", "W 1.42 15.53 26.80", "W 1.44 20.06 27.19", "W 2.33 4.33 27.73", "W 2.33 8.76 27.92", "W -0.42 13.21 28.01", "W -0.40 17.70 28.20", "W 0.51 2.05 28.83", "W 0.49 6.46 29.18", "W 0.49 10.91 29.27", "W 0.50 15.37 29.35", "W 0.54 19.91 29.67", "W 1.39 4.17 30.39", "W 1.40 8.62 30.54", "W 1.41 13.08 30.59", "W 1.43 17.54 30.69", "W 2.29 1.90 31.53", "W 2.31 6.33 31.83", "W -0.42 10.81 31.87", "W -0.40 15.26 31.90", "W -0.35 19.72 32.06", "W 0.42 4.03 33.12", "W 0.48 8.55 33.15", "W 0.50 13.03 33.15", "W 0.55 17.45 33.17"]}, "run_times": ["search for the boundary's low forms, on the learned potential NEP89 (in LAMMPS) and the learned potential PET-MAD, 2 runs: 421 to 1,284 s each on 16 vCPUs (AMD EPYC).", "r²SCAN relaxation of the bulk, in our DFT code (1 atoms): 18 s on 16 vCPUs (AMD EPYC).", "r²SCAN relaxation of one form of the boundary, with single points of it and of the perfect crystal, in our DFT code, 4 runs (110 to 118 atoms): 1,187 to 2,860 s each on 16 vCPUs (AMD EPYC 9755, Intel Xeon, Intel Xeon 6975P-C, Intel Xeon Platinum 8259CL).", "r²SCAN single points of the bicrystal and the perfect crystal, in our DFT code, 3 runs (114 to 118 atoms): 53 to 61 s each on one H100.", "search for the weakest cut, on the learned potential PET-MAD (118 atoms): 64 s on 16 vCPUs (Intel Xeon).", "r²SCAN relaxation and single point of the cleaved cell, in our DFT code, 2 runs (118 atoms): 2,491 to 2,778 s each on 32 vCPUs (AMD EPYC).", "PBEsol relaxation of the bulk, in our DFT code (1 atoms): 13 s on 16 vCPUs (AMD EPYC).", "PBEsol single points of the bicrystal and the perfect crystal, in our DFT code (118 atoms): 38 s on one H100.", "PBEsol single point of the cleaved cell, in our DFT code (118 atoms): 1,122 s on 32 vCPUs (Intel Xeon).", "RPBE relaxation of the bulk, in our DFT code (1 atoms): 14 s on 16 vCPUs (AMD EPYC).", "RPBE single points of the bicrystal and the perfect crystal, in our DFT code (118 atoms): 45 s on one H100.", "RPBE single point of the cleaved cell, in our DFT code (118 atoms): 766 s on 32 vCPUs (Intel Xeon).", "search for the perfect crystal's weakest flat cut, on the learned potential PET-MAD (49 atoms): 25 s on 8 vCPUs (AMD EPYC).", "r²SCAN relaxation and single point of the cleaved cell, in our DFT code (49 atoms): 1,591 s on 16 vCPUs (Intel Xeon 6975P-C)."]}